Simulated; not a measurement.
{"series": "Exchange of hydroxide, oxide or water for H₂O₂, to give Nb(V) with 1 × peroxide, at a net charge of q", "what_changes": "the net charge q, by protons", "about": "These values are gathered from the members' own records, and the series may have further members that aren't given here. A pair of members is compared in the methods that have both. The methods disagree on it if two put it in opposite orders, each by more than any stated margin, and it's otherwise too close to tell if one is within that margin. Signs are counted likewise. A percentage is null where the mean size is within the margin. Agreement between methods doesn't show that they're right.", "quantities": [{"quantity": "log₁₀ K of exchange, with 12 outer waters", "methods_and_checks": ["Single points in def2-TZVPD and SMD water, with any CCSD(T) in a local approximation (DLPNO) and near its basis limit, on B3LYP-D4's structures and vibrations of the lowest forms that a learned potential proposed, at 25 °C. Any CCSD(T) has ωB97M-V's outer waters. All methods share their arrangements, which scatter by about 6 kJ/mol a solute, so small differences between members may be chance. We found too few measured constants of this sort to check it. As a rough guide, this is the check of our binding constants. Against 553 binding constants that were measured, or follow from measured constants, ωB97M-V's values with 12 outer waters were 2.5 powers of ten off on average (50% of their mean size), with a mean error of +1.8.", "The local approximation can err more for a metal's oxo ions than for other species. On seven such reactions it was within 0.04 eV of canonical CCSD(T) for four, and off by 1.0, 2.2 and 2.3 powers of ten for the rest, the last being for HMnO₄'s pKa with no outer waters, which it puts at −2.0 against the canonical −4.3 (about 50% off)."], "members": [{"member": "q = 0", "note": "[NbO(OH)₃(H₂O)₂] + H₂O₂ ⇌ [NbO(O₂)(OH)(H₂O)₃] + H₂O.", "ωB97M-V": 7.1, "PBE0-D3(BJ)": 7.6, "r²SCAN-D4": 8.4}, {"member": "q = −1", "note": "[NbO(OH)₄(H₂O)]⁻ + H₂O₂ ⇌ [NbO(O₂)(OH)₂(H₂O)₂]⁻ + H₂O.", "ωB97M-V": 7.3, "PBE0-D3(BJ)": 7.2, "r²SCAN-D4": 8.3}]}, {"quantity": "log₁₀ K of exchange, with no outer waters", "methods_and_checks": ["Single points in def2-TZVPD and SMD water, with any CCSD(T) in a local approximation (DLPNO) and near its basis limit, on B3LYP-D4's structures and vibrations of the lowest forms that a learned potential proposed, at 25 °C. Each species' form was chosen by ωB97M-V, allowing for outer waters, and so needn't be its lowest without them, or in another method. We found too few measured constants of this sort to check it. As a rough guide, this is the check of our binding constants. Against 553 binding constants that were measured, or follow from measured constants, ωB97M-V's values with no outer waters were 9.3 powers of ten off on average (185% of their mean size), with a mean error of +9.3.", "The local approximation can err more for a metal's oxo ions than for other species. On seven such reactions it was within 0.04 eV of canonical CCSD(T) for four, and off by 1.0, 2.2 and 2.3 powers of ten for the rest, the last being for HMnO₄'s pKa with no outer waters, which it puts at −2.0 against the canonical −4.3 (about 50% off)."], "members": [{"member": "q = 0", "note": "[NbO(OH)₃(H₂O)₂] + H₂O₂ ⇌ [NbO(O₂)(OH)(H₂O)₃] + H₂O.", "ωB97M-V": 2.8, "PBE0-D3(BJ)": 2.8, "r²SCAN-D4": 4.6, "LC-ωPBE-D3(BJ)": 2.5}, {"member": "q = −1", "note": "[NbO(OH)₄(H₂O)]⁻ + H₂O₂ ⇌ [NbO(O₂)(OH)₂(H₂O)₂]⁻ + H₂O.", "r²SCAN-D4": 7.3, "LC-ωPBE-D3(BJ)": 5.1}]}, {"quantity": "the product's shortest bond from the centre to that ligand, in Å", "methods_and_checks": ["B3LYP-D4 in C-PCM water, with no outer waters. Each species' form was chosen by ωB97M-V, allowing for outer waters, and so needn't be its lowest without them, or in another method."], "members": [{"member": "q = 0", "note": "In [NbO(O₂)(OH)(H₂O)₃].", "B3LYP-D4": 1.999}, {"member": "q = −1", "note": "In [NbO(O₂)(OH)₂(H₂O)₂]⁻.", "B3LYP-D4": 2.003}]}]}